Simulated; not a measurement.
{"formula": "Sr2CuNpO6", "space_group": "C2/m", "property": "orbital make-up of the electronic states", "method": {"name": "r²SCAN+U (U = 3 eV on Cu), with Löwdin's projections of the states", "program": "our DFT code", "known_error": "In our tests on eleven compounds of Cr to Ni, VASP's U, which acts on other orbitals than our DFT code's, gave the d states 1 to 9 points more of the valence edge, in one made the lowest empty state another band's, and moved the d states' centre up by up to 0.4 eV and the anion's p down by up to 0.6 in the five where those were compared, while another choice of orbitals often changes a share by 10 to 60% of itself."}, "notes": ["Our DFT code projects the states on free atoms' orbitals, made orthogonal by Löwdin's method, and our own script averages over energy, so counts and shares are approximate.", "A shell's centre is the mean energy of the middle 80% of its filled states, over all its element's atoms, and its marks are the means around their 10% and 90% points. Its count includes its share of the bonds, so a formally empty shell has one too.", "What a shell has below the lowest energy that is counted, as in the 2s bands of N, O and F, is left out, so its count can be short.", "Energies are from the valence-band top, and states are counted down to −12 eV. A shell may have gaps between its marks, so its centre is a mean and needn't be a level. Weight in a distant band can pull a mark far out, and the centre too.", "The U lowers the filled states of the shell that it acts on and raises the empty ones, so these figures depend on its size.", "In reality the 5f states of Np are much changed by spin–orbit coupling and by correlation, which are left out, so their figures are only a rough guide.", "The shares of the highest filled and the lowest empty state are means over any states that are degenerate with them. Those within 0.3 eV can differ, since a flatter band nearby can outweigh that state.", "The rest of the states lies in shells that aren't named, such as most elements' outer s, or in no orbital, as between the atoms. Most metals' empty p shells aren't projected on, so their neighbours' counts and shares take in part of that weight.", "The empty d shell of Sr is projected on for the shares, and not for the counts.", "The d shells of Sr and Np are wide enough to take in part of the neighbours' states, so their weight in the filled states can be too high.", "The remaining notes are on the crystal's structure and ground state.", "A partly filled 5f shell has several states in r²SCAN, and a calculation can end in one that is up to 0.1 eV per atom above the lowest, with another gap and another ranking of the magnetic orders.", "The ground state's moments on neptunium are the spins alone, without the orbital moments that spin–orbit coupling brings. The real moments on neptunium, and their order, may be quite different, or they may vanish.", "r²SCAN puts the filled 5f levels of neptunium too high and the empty ones too low, so the real gap may be much wider than r²SCAN's, as it was by 1.5 to 2 eV in our tests of three dioxides.", "With spin–orbit coupling a gap in r²SCAN+U is usually too narrow, so it needn't be nearer the real one than the gap without.", "r²SCAN+U can choose the wrong magnetic order, or give one to a crystal that really has none."], "caution": "The crystal's structure or ground state is in some doubt; see the notes after the results.", "values": {"filled_shells": {"Cu 3d": {"electrons_per_atom": 9.2, "centre_eV": -3.55, "lower_mark_eV": -5.2, "upper_mark_eV": -1.4}, "Np 6d": {"electrons_per_atom": 1.7, "centre_eV": -3.77, "lower_mark_eV": -4.9, "upper_mark_eV": -2.6}, "Np 5f": {"electrons_per_atom": 3.7, "centre_eV": -1.73, "lower_mark_eV": -3.6, "upper_mark_eV": -0.1}, "O 2p": {"electrons_per_atom": 4.9, "centre_eV": -2.66, "lower_mark_eV": -4.6, "upper_mark_eV": -1.0}}, "shares_within_0.3_eV_of_the_valence_band_top_percent": {"Np 5f": 84, "O 2p": 11, "Cu 3d": 2, "the rest": 2}, "shares_within_0.3_eV_of_the_conduction_band_bottom_percent": {"Cu 3d": 50, "Np 5f": 29, "O 2p": 15, "Np 6d": 1, "the rest": 5}, "shares_of_the_highest_filled_state_percent": {"O 2p": 49, "Np 5f": 35, "Cu 3d": 10, "the rest": 6}, "shares_of_the_lowest_empty_state_percent": {"Np 5f": 44, "Cu 3d": 41, "O 2p": 11, "Sr 4d": 1, "the rest": 3}}, "structure": {"cell": {"a": 10.209, "b": 5.606, "c": 5.691, "beta": 122.01}, "sites": [["Sr", "4i", 0.2552, 0, 0.777], ["Cu", "2a", 0, 0, 0], ["Np", "2d", 0, 0.5, 0.5], ["O", "4i", 0.2765, 0, 0.3617], ["O", "8j", 0.0458, 0.2434, 0.803]], "relaxed_in": "r²SCAN+U (U = 3 eV on Cu)", "starting_structure": "a calculated one from the Alexandria database"}, "ground_state": {"method": "r²SCAN+U", "program": "our DFT code", "energy_above_hull_meV_per_atom": 29, "magnetic_order": "antiferromagnetic"}, "notes_on_the_results": {"notes": ["The remaining notes are on the crystal's structure and ground state.", "The electrons with a U may settle in several states, and this is the lowest that a search found in this cell."]}, "run_times": {"this_property": ["Our DFT code, r²SCAN+U single point with density of states, 2 runs (20 atoms, 75 k-points, 700-point k-mesh for the density of states, spin-polarised): 2.4 to 3.0 min each on 16 vCPUs (Intel Xeon).", "Of these, the runs added for the analysis of the shells (methods run: r²SCAN+U) used 47 vCPU-minutes.", "Of these, the runs added for the analysis of the band edges (methods run: r²SCAN+U) used 38 vCPU-minutes.", "A calculation may also rest on runs that weren't added for it."]}}